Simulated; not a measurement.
{"formula": "ZnZrF6", "space_group": "Fm-3m", "property": "electric field gradients and quadrupole couplings", "method": {"name": "r²SCAN", "program": "dft", "known_error": "In our tests on 74 crystals, 83 quadrupole couplings of various elements lay typically 10% from the measured ones, and within 25% four times in five, though small ones can be far off."}, "notes": ["The gradients are for atoms at rest. Vzz is the tensor's principal value of largest size.", "The remaining notes are on the crystal's structure and ground state.", "The gap of a halide in r²SCAN is typically 25 to 35% too narrow, by our tests."], "values": {"sites": {"Zn": {"Vzz_1e21_V_per_m2": 0.0}, "Zr": {"Vzz_1e21_V_per_m2": 0.0}, "F": {"Vzz_1e21_V_per_m2": 7.62, "asymmetry": 0.0, "Vzz_axis": "along ⟨100⟩ (along its bonds to Zn and Zr)"}}}, "structure": {"cell": {"a": 8.054}, "sites": [["Zn", "4a", 0, 0, 0], ["Zr", "4b", 0.5, 0.5, 0.5], ["F", "24e", 0.2502, 0, 0]], "relaxed_in": "r²SCAN", "starting_structure": "a calculated one from the Materials Project"}, "ground_state": {"method": "r²SCAN", "program": "dft", "energy_above_hull_meV_per_atom": 19, "magnetic_order": "none"}, "notes_on_the_results": {"notes": ["Among the atoms of F, Vzz lies along 3 different directions.", "By Löwdin's projections, F's p orbital along the axis of Vzz holds 1.82 electrons, and the two across it 1.91 each on average. These counts move charge from anions to cations, so they compare only between sites with like neighbours, and to about 0.03 electron. In our tests an imbalance of under 0.2 electron followed the gradient poorly."]}, "run_times": {"this_property": ["r²SCAN single point with electric field gradients (8 atoms, 7×7×7 k-mesh): 4 s on 4 vCPUs (AMD EPYC).", "r²SCAN single point (8 atoms, 7×7×7 k-mesh): 5 s on 4 vCPUs (AMD EPYC).", "Together these used 36 vCPU-seconds."]}}